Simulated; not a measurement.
{"formula": "Sr3LuRhO6", "space_group": "R-3c", "property": "spin–orbit splittings at the band edges", "method": {"name": "r²SCAN with spin–orbit coupling", "program": "dft", "known_error": "In our tests on 11 semiconductors with no atom heavier than tellurium, r²SCAN's split-off energies were typically 5% under the measured ones (in Carrier and Wei, arXiv:cond-mat/0403409), while its gaps are usually too narrow, and its spin splittings have had only one test against measurement (Sakano et al., arXiv:1205.3005)."}, "notes": ["The bands, and so the gap, were made self-consistent with spin–orbit coupling, with no atom moved.", "The crystal has an inversion, which with time reversal keeps every level twofold, so no band's spins are split.", "r²SCAN puts lutetium's filled 4f level too high, so it may form the valence top here or mix into it, where a real crystal's doesn't.", "Coordinates of k are in the reciprocal axes of the conventional cell.", "The remaining notes are on the crystal's structure and ground state.", "In our tests on compounds of Rh, Ir, Pd, Pt or Au with oxygen or a halogen, the gap in r²SCAN was typically 30 to 50% narrower than HSE06's, which may itself be too wide."], "caution": "Some of these results are doubtful; see the notes after them.", "structure": {"cell": {"a": 9.742, "c": 11.246}, "sites": [["Sr", "18e", 0.3694, 0, 0.25], ["Lu", "6a", 0, 0, 0.25], ["Rh", "6b", 0, 0, 0], ["O", "36f", 0.0214, 0.1768, 0.3853]], "relaxed_in": "r²SCAN", "starting_structure": "a guess, made by putting other elements into another crystal's structure, and relaxing or resizing it with learned potentials"}, "values": {"r²SCAN_gap_without_the_coupling_eV": 2.61, "r²SCAN_gap_with_the_coupling_eV": 2.61, "valence_top_at": "Γ", "conduction_bottom_at": "near k = (0.46, 0, 0.21)", "valence_spin_splitting_meV": 0, "valence_spin_splitting_coefficient_α_eV_Å": 0, "conduction_spin_splitting_meV": 0, "conduction_spin_splitting_coefficient_α_eV_Å": 0}, "ground_state": {"method": "r²SCAN", "program": "dft", "energy_above_hull_meV_per_atom": 0, "magnetic_order": "none"}, "notes_on_the_results": {"notes": ["Without the coupling, the valence edge at Γ has three levels within 318 meV. With it, the second pair of levels there lies 264 meV lower than the first, and the third 393 meV lower. The closest fit to one threefold level has a split-off energy of 163 meV. That doesn't count as a value, since levels so far apart may be unrelated, and fit by chance.", "Without the coupling, the conduction edge isn't a threefold level that lies clear of the other bands, so it gets no split-off energy."]}, "run_times": {"this_property": ["r²SCAN+SOC single point with band energies (22 atoms, 32 k-points, with a search for the band edges over many further k-points): 19 s on 16 vCPUs (Intel Xeon)."]}}